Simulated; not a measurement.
{"formula": "La2VN3", "space_group": "C2/c", "property": "orbital make-up of the electronic states", "method": {"name": "r²SCAN, with Löwdin's projections of the states", "program": "our DFT code", "known_error": "In our tests on 61 crystals, our DFT code and VASP agreed within 0.05 eV on a centre and 1 point on a share nine times in ten, but another choice of orbitals often changes a share by 10 to 60% of itself, and typically moves a centre by 0.1 eV, or by 0.3 for an early metal's d and 0.7 for a metal's p."}, "notes": ["Our DFT code projects the states on free atoms' orbitals, made orthogonal by Löwdin's method, and our own script averages over energy, so counts and shares are approximate.", "A shell's centre is the mean energy of the middle 80% of its filled states, over all its element's atoms, and its marks are the means around their 10% and 90% points. Its count includes its share of the bonds, so a formally empty shell has one too.", "What a shell has below the lowest energy that is counted, as in the 2s bands of N, O and F, is left out, so its count can be short.", "Energies are from the Fermi level, and states are counted down to −12 eV. A shell may have gaps between its marks, so its centre is a mean and needn't be a level. Weight in a distant band can pull a mark far out, and the centre too.", "Densities of states are of both spins, and are converged to about 5%, except beside narrow peaks and in dips. Those at the Fermi level are averaged over about 0.1 eV, so beside a steep edge they take in its tail.", "The rest of the states lies in shells that aren't named, such as most elements' outer s, or in no orbital, as between the atoms. Most metals' empty p shells aren't projected on, so their neighbours' counts and shares take in part of that weight.", "The d shell of La is wide enough to take in part of the neighbours' states, so its weight in the filled states and at the Fermi level can be too high.", "The f shell of La is empty in the free atom, so its count is mixed in from other states, and its weight in the filled states and at the Fermi level depends much on the projection."], "caution": "The crystal's structure or ground state is in some doubt; see the notes after the results.", "values": {"filled_shells": {"La 5d": {"electrons_per_atom": 1.5, "centre_eV": -3.28, "lower_mark_eV": -5.1, "upper_mark_eV": -0.4}, "La 4f": {"electrons_per_atom": 0.2, "centre_eV": -2.78, "lower_mark_eV": -4.7, "upper_mark_eV": -0.3}, "V 3d": {"electrons_per_atom": 3.3, "centre_eV": -3.55, "lower_mark_eV": -5.3, "upper_mark_eV": -0.4}, "N 2p": {"electrons_per_atom": 4.0, "centre_eV": -3.89, "lower_mark_eV": -5.2, "upper_mark_eV": -2.6}}, "states_at_the_fermi_level_per_eV_per_atom": 0.3, "mean_states_per_eV_per_atom_in_ranges_from_the_fermi_level": {"−1.5 to 0 eV": 0.22, "−0.3 to 0 eV": 0.37, "0 to 0.3 eV": 0.5, "0 to 1.5 eV": 0.57}, "shares_at_the_fermi_level_percent": {"V 3d": 38, "La 5d": 36, "N 2p": 13, "La 4f": 9, "the rest": 4}, "states_at_the_fermi_level_per_eV_per_atom_of_its_element": {"La 5d": 0.33, "La 4f": 0.078, "V 3d": 0.69, "N 2p": 0.077}}, "structure": {"cell": {"a": 5.434, "b": 11.089, "c": 12.153, "beta": 93.89}, "sites": [["La", "8f", 0.2246, 0.1992, 0.3504], ["La", "8f", 0.2363, 0.1101, 0.9257], ["V", "8f", 0.2116, 0.4997, 0.3266], ["N", "4e", 0, 0.3742, 0.25], ["N", "4e", 0, 0.9979, 0.25], ["N", "8f", 0.1989, 0.3361, 0.8702], ["N", "8f", 0.2421, 0.09, 0.5463]], "relaxed_in": "r²SCAN", "starting_structure": "a calculated one from the Alexandria database"}, "ground_state": {"method": "r²SCAN", "program": "our DFT code", "energy_above_hull_meV_per_atom": 0, "magnetic_order": "none"}, "notes_on_the_results": {"notes": ["Within 1.5 eV of the Fermi level the density of states, per eV and atom and averaged over about 0.1 eV, is highest (0.74) at +1.30 eV. Unaveraged, it is under 0.002, as in a gap or a very light band, from about −2.23 to −1.08 eV.", "The remaining notes are on the crystal's structure and ground state.", "The crystal's relaxation began in space group Cmce with 24 atoms in the primitive cell, and didn't keep that symmetry.", "Learned potentials relaxed some other structures of this formula and put them higher, and DFT didn't calculate them, so one may still be lower."]}, "run_times": {"this_property": ["Our DFT code, r²SCAN single point with density of states (24 atoms, 147 k-points, 1,176-point k-mesh for the density of states): 2.0 min on 16 vCPUs (Intel Xeon)."]}}